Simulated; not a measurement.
{"formula": "MoCo2Zn2", "space_group": "Cmmm", "property": "orbital make-up of the electronic states", "method": {"name": "r²SCAN, with Löwdin's projections of the states", "program": "our DFT code", "known_error": "In our tests on 61 crystals, our DFT code and VASP agreed within 0.05 eV on a centre and 1 point on a share nine times in ten, but another choice of orbitals often changes a share by 10 to 60% of itself, and typically moves a centre by 0.1 eV, or by 0.3 for an early metal's d and 0.7 for a metal's p."}, "notes": ["Our DFT code projects the states on free atoms' orbitals, made orthogonal by Löwdin's method, and our own script averages over energy, so counts and shares are approximate.", "A shell's centre is the mean energy of the middle 80% of its filled states, over all its element's atoms, and its marks are the means around their 10% and 90% points. Its count includes its share of the bonds, so a formally empty shell has one too.", "In our tests against measurement (in arXiv:1505.05245 and arXiv:2007.11150), r²SCAN put the d states of Zn and Cd 1.6 to 3.2 eV too high.", "Energies are from the Fermi level, and states are counted down to −12 eV, or −17 for Mo 4d and Zn 3d. A shell may have gaps between its marks, so its centre is a mean and needn't be a level. Weight in a distant band can pull a mark far out, and the centre too.", "Densities of states are of both spins, and are converged to about 5%, except beside narrow peaks and in dips. Those at the Fermi level are averaged over about 0.1 eV, so beside a steep edge they take in its tail.", "The rest of the states lies in shells that aren't named, such as most elements' outer s, or in no orbital, as between the atoms. Most metals' empty p shells aren't projected on, so their neighbours' counts and shares take in part of that weight.", "The remaining notes are on the crystal's structure and ground state.", "r²SCAN puts the magnetic metals Cr, Fe and Co too low in energy beside many of their compounds, so one that has been made can seem unstable, most of all where that element is among its competing phases.", "r²SCAN can give a metal moments that are too large, or that the real one lacks, and can choose the wrong order."], "values": {"filled_shells": {"Mo 4d": {"electrons_per_atom": 5.4, "centre_eV": -2.89, "lower_mark_eV": -4.9, "upper_mark_eV": -0.8}, "Co 3d": {"electrons_per_atom": 7.8, "centre_eV": -2.32, "lower_mark_eV": -4.2, "upper_mark_eV": -0.8}, "Zn 3d": {"electrons_per_atom": 10.0, "centre_eV": -7.41, "lower_mark_eV": -7.9, "upper_mark_eV": -6.9}}, "states_at_the_fermi_level_per_eV_per_atom": 0.49, "mean_states_per_eV_per_atom_in_ranges_from_the_fermi_level": {"−1.5 to 0 eV": 0.88, "−0.3 to 0 eV": 0.55, "0 to 0.3 eV": 0.45, "0 to 1.5 eV": 0.65}, "shares_at_the_fermi_level_percent": {"Co 3d": 48, "Mo 4d": 24, "Zn 3d": 1, "the rest": 27}, "states_at_the_fermi_level_per_eV_per_atom_of_its_element": {"Mo 4d": 0.59, "Co 3d": 0.59, "Zn 3d": 0.009}}, "structure": {"cell": {"a": 2.71, "b": 17.982, "c": 2.74}, "sites": [["Mo", "2a", 0, 0, 0], ["Co", "4j", 0, 0.4041, 0.5], ["Zn", "4i", 0, 0.1862, 0]], "relaxed_in": "r²SCAN", "starting_structure": "a calculated one from the Alexandria database"}, "ground_state": {"method": "r²SCAN", "program": "our DFT code", "energy_above_hull_meV_per_atom": 127, "magnetic_order": "antiferromagnetic"}, "notes_on_the_results": {"notes": ["Within 1.5 eV of the Fermi level the density of states, per eV and atom and averaged over about 0.1 eV, is highest (1.48) at the lower end of that range. Within 1.5 eV of the Fermi level it is lowest (0.37) at +0.55 eV."]}, "run_times": {"this_property": ["Our DFT code, r²SCAN single point with density of states (10 atoms, 324 k-points, 2,312-point k-mesh for the density of states, spin-polarised): 89 s on 16 vCPUs (AMD EPYC)."]}}